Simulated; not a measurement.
{"formula": "SiAsSe", "space_group": "Pnna", "property": "Seebeck coefficient against doping and temperature", "of": {"carriers": "holes"}, "method": {"name": "Boltzmann equation at a constant relaxation time, on HSE06's bands with spin–orbit coupling, as our own script fitted them to its levels and r²SCAN's", "program": "The DFT code and BoltzTraP2 26.3.1", "known_error": "In our only tests with gaps over 1 eV in r²SCAN, on three oxides and TiCoSb, whose gaps reach 2.2 eV, it fell short of all 14 measured coefficients, typically by a third."}, "notes": ["BoltzTraP2 interpolated the bands from 255 k-points that symmetry leaves distinct, and misses further points near the edges by about 3 meV.", "Each mass is that of one parabolic band with as many holes and the same conductivity or Seebeck coefficient.", "The values without an axis are for grains of all orientations side by side.", "While one sign of carrier conducts, the coefficient depends on how the relaxation time changes with energy, and not on its length. The second set of values has scattering in proportion to the density of states, which in doped crystals missed measurements by more, nearly always falling short, and sometimes had the wrong sign.", "The highest power factor is sought among the dopings of 10¹⁷ to 10²¹ per cm³ that give the coefficient the carriers' own sign, and leave the Fermi level within 0.5 eV of the gap.", "Doping only moves the Fermi level in the static crystal's bands, which is crude at 10²¹ per cm³. Phonon drag and polarons are left out, and whether the crystal can be so doped or so heated isn't calculated.", "The remaining notes are on the crystal's structure and ground state.", "The gap in r²SCAN+rVV10 is typically 20 to 30% too narrow, by our tests."], "values": {"net_doping_per_cm3": [1e+18, 1e+19, 1e+20, 1e+21], "seebeck_coefficient_microvolt_per_K": {"300 K": [651, 453, 258, 90], "600 K": [726, 528, 330, 138], "900 K": [762, 564, 366, 169]}, "seebeck_coefficient_with_scattering_by_density_of_states_microvolt_per_K": {"300 K": [587, 389, 200, 50], "600 K": [679, 481, 284, 102], "900 K": [728, 530, 332, 142]}, "seebeck_coefficient_by_axis_microvolt_per_K": {"a": {"300 K": [652, 454, 259, 82], "600 K": [721, 523, 325, 132], "900 K": [759, 560, 362, 167]}, "b": {"300 K": [671, 473, 280, 110], "600 K": [744, 546, 348, 152], "900 K": [774, 576, 378, 178]}, "c": {"300 K": [633, 435, 241, 79], "600 K": [713, 514, 317, 129], "900 K": [751, 553, 355, 159]}}, "conductivity_over_relaxation_time_1e18_per_ohm_m_s": {"300 K": [0.017, 0.17, 1.6, 13], "600 K": [0.012, 0.12, 1.2, 9.7], "900 K": [0.0089, 0.089, 0.88, 7.7]}, "conductivity_over_relaxation_time_by_axis_1e18_per_ohm_m_s": {"a": {"300 K": [0.018, 0.18, 1.8, 13], "600 K": [0.012, 0.12, 1.2, 10], "900 K": [0.0092, 0.092, 0.91, 7.8]}, "b": {"300 K": [0.014, 0.14, 1.4, 13], "600 K": [0.012, 0.12, 1.2, 11], "900 K": [0.0095, 0.095, 0.94, 8.6]}, "c": {"300 K": [0.018, 0.18, 1.7, 11], "600 K": [0.011, 0.11, 1.1, 8.6], "900 K": [0.0081, 0.081, 0.79, 6.7]}}, "fermi_level_below_the_valence_band_top_eV": {"300 K": [-0.13, -0.07, -0.01, 0.08], "600 K": [-0.33, -0.21, -0.09, 0.05], "900 K": [-0.54, -0.37, -0.19, 0.01]}, "conductivity_mass_in_electron_masses": {"300 K": [1.7, 1.7, 1.7, 2.2], "600 K": [2.4, 2.4, 2.4, 2.9], "900 K": [3.2, 3.2, 3.2, 3.7]}, "seebeck_mass_in_electron_masses": {"300 K": [3.4, 3.4, 3.4, 3.2], "600 K": [3.0, 3.0, 3.0, 2.7], "900 K": [2.7, 2.7, 2.6, 2.4]}, "highest_power_factor_over_relaxation_time_1e10_W_per_m_K2_s": {"300 K": 14, "600 K": 20, "900 K": 22}, "doping_at_that_power_factor_per_cm3": {"300 K": 3e+20, "600 K": 6e+20, "900 K": 8e+20}, "seebeck_coefficient_at_that_power_factor_microvolt_per_K": {"300 K": 163, "600 K": 185, "900 K": 192}, "gap_of_these_bands_eV": 2.74}, "structure": {"cell": {"a": 4.948, "b": 9.898, "c": 12.035}, "sites": [["Si", "4c", 0.25, 0, 0.2348], ["Si", "4d", 0.702, 0.25, 0.25], ["As", "8e", 0.0729, 0.5889, 0.8642], ["Se", "8e", 0.0638, 0.6531, 0.3846]], "relaxed_in": "r²SCAN+rVV10", "starting_structure": "a guess, made by putting other elements into another crystal's structure, and relaxing or resizing it with learned potentials"}, "ground_state": {"method": "r²SCAN+rVV10", "program": "dft", "energy_above_hull_meV_per_atom": 0, "magnetic_order": "none"}, "notes_on_the_results": {"notes": ["The bands are r²SCAN's, corrected by a fit to HSE06's own levels at 48 k-points. Near the edges the fit misses a point that is left out of it by about 16 meV, on average.", "The bands have a gap of 2.74 eV, against a gap of 2.31 eV in r²SCAN with spin–orbit coupling.", "Within 0.3 eV of their top, the valence bands have maxima at a point near k = (0.35, 0, 0) (2 valleys), at the zone-boundary point k = (0.5, 0.5, 0.5) (one valley, shared by 2 bands), at the zone-boundary point k = (0, 0, 0.5) (one valley, 0.11 eV lower), at a point near k = (0.5, 0.17, 0.5) (2 valleys, 0.17 eV lower) and further off at other points. Here k is in the reciprocal axes of the conventional cell. Near the conduction band's bottom the fit misses one of HSE06's own levels by 36 meV. Valleys with a barrier of under 15 meV between them count as one."]}, "run_times": {"this_property": ["r²SCAN single point (24 atoms, 16 k-points): 14 s on 4 vCPUs (AMD EPYC).", "r²SCAN single point (24 atoms, 72 k-points): 34 s on 16 vCPUs (AMD EPYC).", "r²SCAN single point with band energies, 2 runs (24 atoms, 16 k-points): 20 s (bands at 60 k-points) and 21 s (bands at 50 k-points) on 16 vCPUs (AMD EPYC).", "r²SCAN single point with band energies, 4 runs (24 atoms, 16 k-points, bands at 10 k-points): 18 to 23 s each on 4 vCPUs (AMD EPYC), summing to 79 s.", "r²SCAN+SOC single point with band energies, 9 runs (24 atoms, 16 k-points): from 13 s (bands at 6 k-points) to 2.5 min (bands at 53 k-points) on 16 vCPUs, summing to 12 min.", "Gaussian-process model of a hybrid's correction to the bands, 4 runs: 1 to 3 s each on 4 vCPUs (AMD EPYC), summing to 8 s.", "HSE06+SOC single point with band energies, 7 runs (24 atoms, 8 k-points, bands at 6 k-points, light settings): 2.6 to 4.4 min each on 32 vCPUs (Intel Xeon), summing to 25 min.", "BoltzTraP2, band interpolation and Boltzmann transport (24 atoms, 25 bands, 255 irreducible k-points): 7 s on 4 vCPUs (AMD EPYC).", "BoltzTraP2, band interpolation and search for valleys (24 atoms, 25 bands, 255 irreducible k-points): 4 s on 4 vCPUs (AMD EPYC).", "Together these used 17 vCPU-hours."]}}